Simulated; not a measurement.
{"subject": "Diffusion of one Au adatom on Cu(110) under 1.5% of biaxial tension", "series": ["Adatoms on Cu(110) under 1.5% of biaxial tension, in which the adatom changes", "Au adatoms on Cu(110), under strain, in which the biaxial strain changes"], "substrate": "The cell has Cu₈₄ and one adatom, in 10.22 × 10.84 Å at 90°, and is 23.1 Å high. It was cut from the fcc crystal (a = 3.561 Å in r²SCAN+rVV10), with close-packed rows along x, and its lowest 36 atoms are held. The clean slab was relaxed in each semilocal method, also from one random shake, which found nothing lower by over 0.02 eV. No other reconstruction was tried, whatever the real face does.", "method": {"r²SCAN+rVV10": "Plane-wave PAW in the DFT code, with a cutoff of 450 eV (the middle of a smooth one), 3 × 3 k-points centred on Γ, Gaussian smearing of 0.15 eV extrapolated to zero, and a dipole correction. Sites and saddles were run without spin, unless a test of each found a lower magnetic state. Each site and saddle is converged to 0.03 eV/Å on DFT's own forces, and each saddle's DFT curvature along its path is negative or nearly zero, unless a doubt says otherwise. Forces had an SCF tolerance of 1e-6 eV an atom, which is looser than the default. Each energy had the default, and the program's search for lower electronic states.", "PBEsol": "Converged in the same way at its own lattice constant (+0.1%), with a cutoff of 420 eV. Its points began at r²SCAN+rVV10's, and it had no search of its own for other sites or paths.", "RPBE": "Converged in the same way at its own lattice constant (+3.2%), with a cutoff of 420 eV. Its points began at r²SCAN+rVV10's, and it had no search of its own for other sites or paths.", "search": "The learned potential PET-MAD-S v1.6.0 and then PET-OMAD-S v1.0.0, corrected to this case's 19 r²SCAN+rVV10 points, proposed the structures. From 7 unlike places it found 1 site and traced 2 paths between sites, and 2 exchanges with one surface atom, of which DFT followed the lowest if it came within about 0.6 eV of the hops. Every energy here is DFT's, but which sites a saddle joins, and the stability of each point in other directions, rest on that corrected potential.", "left_out": "The energies have no zero-point or thermal part, and no spin–orbit coupling. The cell is neutral, and the surface has no defects but those named."}, "known_errors": ["No measurement on a strained, capped, alloyed or partly covered metal was compared. Against 87 measured barriers on flat faces, mostly of metals, r²SCAN+rVV10's median error is 26% (0.08 eV), more often too high than too low, which misses our mark of 20%. Between cases that share an adatom or a substrate and differ by over 0.1 eV, it has the right order in 169 of 186 pairs, with a mean error of 47% of the mean difference. The measurements have errors too, and those of different laboratories sometimes differ severalfold. On the 67 that all three have, the median errors are 25% in r²SCAN+rVV10, 26% in PBEsol and 19% in RPBE.", "Against 26 measured adsorption energies of metal atoms, nearly all on metals, r²SCAN+rVV10's median error is 26% (0.53 eV; always guessing the measured median gives 15%), and it binds too strongly in 21. That misses our mark of 10%.", "A harder search from other starts, begun on another potential, was made for 24 random cases of this sort. It changed none of 31 barriers by over 0.03 eV, and 2 more had a value in only one of the searches. Rearranged structures are only met by chance, and it met one over 0.1 eV below the usual search's lowest in 1 of those cases. In one its lowest site was 1.6 eV (20%) higher.", "In 15 random cases on flat metals, two more layers with a finer k-mesh and more vacuum changed barriers by a mean of 0.01 eV (2% of their mean size) and at most 0.03 eV, and adsorption energies by a mean of 0.04 eV (1% or less of their mean size) and at most 0.14 eV. In 1 case the larger cell gave no barrier. In one more the two cells' lowest sites were unlike structures, 2.8 eV apart.", "In 11 random cases on flat metals, a wider cell changed barriers by a mean of 0.01 eV (3% of their mean size) and at most 0.07 eV, and adsorption energies by a mean of 0.04 eV (1% of their mean size) and at most 0.11 eV. In one more the two cells' lowest sites were unlike structures, 1.1 eV apart."], "meanings": "An adsorption energy is from the clean slab and the free atom, and is negative where the atom binds. A barrier for hopping is the highest saddle on the lowest route that was found from the adatom's lowest site to a copy of it, less that site's energy. A structure counts as rearranged, and not as a site, if an atom of the slab has left its place, or if the adatom lies over 2 Å below where it would touch the slab from above (by covalent radii). In an exchange the adatom takes a surface atom's place, and that atom becomes the adatom. Its barrier also counts from the lowest site.", "energies_eV": {"barrier for hopping, in the easiest direction": {"r²SCAN+rVV10": 0.396, "PBEsol": 0.403, "RPBE": 0.326}, "barrier for hopping, in any other direction": {"r²SCAN+rVV10": 1.19, "PBEsol": 1.214, "RPBE": 0.821}, "barrier for exchange with a surface atom": {"r²SCAN+rVV10": 0.395, "PBEsol": 0.407, "RPBE": 0.36}, "adsorption energy": {"r²SCAN+rVV10": -4.065, "PBEsol": -3.955, "RPBE": -2.864}}, "agreement_between_methods": ["The barrier for hopping spans 0.077 eV among these 3 methods, or 21% of their mean size.", "The adsorption energy spans 1.201 eV among these 3 methods, or 33% of their mean size.", "Of the easiest hop and exchange, the easiest hop is lower in RPBE, while the two lie within 0.02 eV in r²SCAN+rVV10 and PBEsol.", "They agree on the sign of each energy that more than one of them gives."], "rates_per_second": {"about": "At 25, 100, 250 and 400 °C, for crossing one copy of that saddle from the site that its barrier counts from, by transition-state theory with no tunnelling or recrossing. Every method takes r²SCAN+rVV10's prefactors, which treat the adatom alone, on a held slab, as a quantum harmonic oscillator. The prefactors haven't been checked against measurements, and an error of 0.1 eV in a barrier changes a rate 49-fold at 25 °C and 5.6-fold at 400 °C.", "hopping, in the easiest direction": {"prefactor": "1.4e12, 1.4e12, 1.4e12, 1.4e12 (from vibrations of 1.7, 2.6 and 3.2 THz at the site, and 3.0 and 3.3 THz across the saddle)", "r²SCAN+rVV10": "2.9e5, 6.5e6, 2.2e8, 1.6e9", "PBEsol": "2.2e5, 5.2e6, 1.9e8, 1.4e9", "RPBE": "4.5e6, 5.7e7, 1.0e9, 5.2e9", "fastest_over_slowest": "20, 11, 5.5, 3.8"}, "hopping, in any other direction": {"prefactor": "2.1e12, 2.1e12, 2.1e12, 2.1e12 (from vibrations of 1.7, 2.6 and 3.2 THz at the site, and 2.0 and 3.5 THz across the saddle)", "r²SCAN+rVV10": "1.6e-8, 1.8e-4, 7.1e0, 2.6e3", "PBEsol": "6.3e-9, 8.3e-5, 4.2e0, 1.7e3", "RPBE": "2.8e-2, 1.7e1, 2.6e4, 1.5e6", "fastest_over_slowest": "4.4e6, 2.0e5, 6.1e3, 8.8e2"}, "exchange with a surface atom": {"prefactor": "1.4e12, 1.4e12, 1.4e12, 1.4e12 (assumed to be that for hopping in the easiest direction, so these rates may be tenfold off or more)", "r²SCAN+rVV10": "3.0e5, 6.7e6, 2.3e8, 1.6e9", "PBEsol": "1.9e5, 4.6e6, 1.7e8, 1.3e9", "RPBE": "1.2e6, 2.0e7, 4.9e8, 2.9e9", "fastest_over_slowest": "6.2, 4.3, 2.8, 2.2"}}, "routes_in_r²SCAN+rVV10": {"barrier for hopping, in the easiest direction": "The route runs along the close-packed rows. On the corrected potential the route has 1 move, of 2.6 Å, and advances by (-2.6, 0.0) Å.", "barrier for hopping, in any other direction": "The route runs across the close-packed rows. On the corrected potential the route has 1 move, of 3.6 Å, and advances by (0.0, -3.6) Å.", "barrier for exchange with a surface atom": "On the corrected potential the Cu atom that is pushed out ends 4.6 Å from where the adatom was, across the close-packed rows."}, "sites_and_saddles_in_r²SCAN+rVV10": {"lowest site": {"place": "a hollow of the trough", "nearest_neighbours_A": "1 Cu at 2.51, 2 Cu at 2.58, 2 Cu at 2.59", "height_over_the_clean_slab's_outermost_atom_A": 1.31, "most_displaced_atom_of_the_slab": "Cu, by 0.09 Å", "adatom's_Bader_charge_e": -0.43, "adatom's_Hirshfeld_moment_muB": 0.0, "change_in_the_work_function_eV": 0.03, "atoms_around_the_adatom_A": "Au 0.00 0.00 0.00; Cu 0.00 0.00 -2.51; Cu 1.30 1.84 -1.27; Cu 1.30 -1.84 -1.27; Cu -1.30 1.84 -1.27; Cu -1.30 -1.84 -1.27; Cu 2.57 0.00 -2.42; Cu -2.57 0.00 -2.42"}, "saddle of the hop in the easiest direction": {"energy_over_the_lowest_site_eV": 0.396, "place": "a long bridge, in the trough", "nearest_neighbours_A": "2 Cu at 2.44, 2 Cu at 2.68", "height_over_the_clean_slab's_outermost_atom_A": 1.3, "most_displaced_atom_of_the_slab": "Cu, by 0.25 Å", "adatom's_Bader_charge_e": -0.4, "adatom's_Hirshfeld_moment_muB": 0.0, "change_in_the_work_function_eV": 0.01, "adatom's_rough_share_of_the_motion_along_the_path": 0.9, "atoms_around_the_adatom_A": "Au 0.00 0.00 0.00; Cu 0.00 2.06 -1.30; Cu 0.00 -2.06 -1.30; Cu -1.26 0.00 -2.36; Cu 1.26 0.00 -2.36; Cu -2.54 -1.83 -1.27; Cu -2.54 1.83 -1.27; Cu 2.54 1.83 -1.27; Cu 2.54 -1.83 -1.27; Cu 0.00 1.82 -3.71; Cu 0.00 -1.82 -3.71"}, "saddle of the hop in another direction": {"energy_over_the_lowest_site_eV": 1.19, "place": "a short bridge, on a row", "nearest_neighbours_A": "2 Cu at 2.44", "height_over_the_clean_slab's_outermost_atom_A": 2.08, "most_displaced_atom_of_the_slab": "Cu, by 0.06 Å", "adatom's_Bader_charge_e": -0.37, "adatom's_Hirshfeld_moment_muB": 0.0, "change_in_the_work_function_eV": 0.12, "adatom's_rough_share_of_the_motion_along_the_path": 0.98, "atoms_around_the_adatom_A": "Au 0.00 0.00 0.00; Cu 1.33 0.00 -2.04; Cu -1.33 0.00 -2.04; Cu 0.00 1.80 -3.19; Cu 0.00 -1.80 -3.19; Cu 1.28 -3.61 -2.08; Cu -1.28 -3.61 -2.08; Cu 1.28 3.61 -2.08; Cu -1.28 3.61 -2.08; Cu 3.84 0.00 -2.08; Cu -3.85 0.00 -2.08"}, "saddle of the exchange": {"energy_over_the_lowest_site_eV": 0.395, "nearest_neighbours_A": "1 Cu at 2.47, 1 Cu at 2.48, 1 Cu at 2.54, 1 Cu at 2.66, 1 Cu at 2.71", "height_over_the_clean_slab's_outermost_atom_A": 1.03, "most_displaced_atom_of_the_slab": "Cu, by 1.05 Å, with its neighbours 1 Cu at 2.34, 1 Cu at 2.36, 1 Au at 2.48, 1 Cu at 2.62, 1 Cu at 2.63, 1 Cu at 2.70 Å", "adatom's_Bader_charge_e": -0.46, "adatom's_Hirshfeld_moment_muB": 0.0, "change_in_the_work_function_eV": 0.05, "adatom's_rough_share_of_the_motion_along_the_path": 0.48, "atoms_around_the_adatom_A": "Au 0.00 0.00 0.00; Cu 0.88 0.40 -2.28; Cu -0.49 -2.38 -0.54; Cu -0.47 2.28 -1.00; Cu 2.00 -1.45 -0.98; Cu -1.69 0.36 -2.09; Cu 2.07 2.14 -1.00; Cu -2.92 -1.50 -0.99; Cu -0.44 -1.47 -3.37; Cu -3.00 2.19 -1.02; Cu 3.40 0.34 -2.13; Cu 0.88 -3.30 -2.22; Cu -0.44 2.20 -3.43"}, "end of the exchange": {"energy_over_the_lowest_site_eV": 0.05, "nearest_neighbours_A": "1 Cu at 2.56, 1 Cu at 2.59, 1 Cu at 2.60, 1 Cu at 2.61, 2 Cu at 2.63, 1 Cu at 2.64, 1 Cu at 2.70", "height_over_the_clean_slab's_outermost_atom_A": 0.24, "most_displaced_atom_of_the_slab": "Cu, by 2.62 Å, with its neighbours 1 Cu at 2.33, 1 Cu at 2.40, 1 Cu at 2.47, 1 Cu at 2.50, 1 Au at 2.56 Å", "place": "in the place of the atom that it pushed out", "adatom's_Bader_charge_e": -0.49, "adatom's_Hirshfeld_moment_muB": 0.0, "change_in_the_work_function_eV": -0.02, "atoms_around_the_adatom_A": "Au 0.00 0.00 0.00; Cu -1.47 -1.91 0.88; Cu 1.29 1.80 -1.36; Cu 2.59 -0.03 -0.21; Cu -1.31 1.80 -1.36; Cu -2.62 -0.01 -0.19; Cu 1.29 -1.86 -1.34; Cu -0.01 -0.02 -2.64; Cu -1.31 -1.86 -1.44; Cu -0.02 3.58 -0.23; Cu -0.05 -3.66 -0.20; Cu 2.55 -0.04 -2.63; Cu -2.58 -0.02 -2.64"}}, "clean_surface": {"work_function_eV": {"r²SCAN+rVV10": 4.48, "PBEsol": 4.52, "RPBE": 4.22}, "top_layer's_d_band_centre_from_the_Fermi_level_eV": {"r²SCAN+rVV10": {"Cu": -2.39}}}, "free_atom": {"moment_muB": {"r²SCAN+rVV10": 1.0, "PBEsol": 1.0, "RPBE": 1.0}}, "run_times": ["r²SCAN+rVV10 relaxation of a bulk metal in the DFT code (1 atoms): 8 s on 8 vCPUs (AMD EPYC).", "r²SCAN+rVV10 relaxation of a clean slab (84 atoms): 419 s on 16 vCPUs (AMD EPYC).", "search for sites and paths on the learned potential PET-MAD-S v1.6.0 (85 atoms): 185 s on 8 vCPUs (AMD EPYC).", "r²SCAN+rVV10 single points that steer the search in the DFT code, 3 runs (85 atoms): 11 to 20 s each on one H100.", "search for sites and paths on the learned potential PET-OMAD-S v1.0.0, corrected to the DFT points so far, 2 runs (85 atoms): 236 to 255 s each on 8 vCPUs (AMD EPYC).", "r²SCAN+rVV10 points that settle a minimum, and its search for lower states, in the DFT code, 2 runs (85 atoms): 37 to 54 s each on one H100.", "r²SCAN+rVV10 points that settle a saddle, and its search for lower states, in the DFT code, 4 runs (85 atoms): 40 to 70 s each on one H100.", "r²SCAN+rVV10 single point of a clean slab, with the search for lower states, in the DFT code (84 atoms): 804 s on 16 vCPUs (AMD EPYC).", "r²SCAN+rVV10 states of a free atom in the DFT code (1 atoms): 21 s on 8 vCPUs (AMD EPYC).", "r²SCAN+rVV10 single points for the adatom's vibrations in the DFT code, 3 runs (85 atoms): 22 to 34 s each on one H100.", "PBEsol relaxation of a bulk metal in the DFT code (1 atoms): 7 s on 8 vCPUs (AMD EPYC).", "PBEsol relaxation of a clean slab, 2 runs (84 atoms): 74 to 905 s each on 16 vCPUs (Intel Xeon).", "PBEsol single point of a clean slab, with the search for lower states, in the DFT code (84 atoms): 479 s on 16 vCPUs (AMD EPYC).", "PBEsol states of a free atom in the DFT code (1 atoms): 10 s on 8 vCPUs (AMD EPYC).", "PBEsol points that settle a minimum, and its search for lower states, in the DFT code (85 atoms): 49 s on one H100.", "PBEsol points that settle a saddle, and its search for lower states, in the DFT code, 4 runs (85 atoms): 30 to 38 s each on one H100.", "RPBE relaxation of a bulk metal in the DFT code (1 atoms): 6 s on 8 vCPUs (AMD EPYC).", "RPBE relaxation of a clean slab, 2 runs (84 atoms): 24 to 613 s each on 16 vCPUs (Intel Xeon).", "RPBE single point of a clean slab, with the search for lower states, in the DFT code (84 atoms): 561 s on 16 vCPUs (Intel Xeon).", "RPBE states of a free atom in the DFT code (1 atoms): 9 s on 8 vCPUs (AMD EPYC).", "RPBE points that settle a minimum, and its search for lower states, in the DFT code (85 atoms): 36 s on one H100.", "RPBE points that settle a saddle, and its search for lower states, in the DFT code, 4 runs (85 atoms): 28 to 33 s each on one H100."]}